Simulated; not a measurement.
{"formula": "BaVO2(PO4)", "space_group": "P2_1/c", "property": "lattice thermal conductivity", "of": {"temperature_K": 300}, "method": {"name": "the phonons' Boltzmann equation with three-phonon, four-phonon and isotope scattering, and wave-like tunnelling between branches, on forces from r²SCAN", "program": "The DFT code, phono3py 4.13 and FourPhonon 1.3, with our own scripts for the force constants", "known_error": "In our test of r²SCAN near 300 K on 44 crystals that are bonded in three dimensions, it lay typically 13% above single crystals' measured values and 50% above polycrystals', and one in ten was off by a factor of 2."}, "notes": ["The conductivity is a mean over directions, for the perfect lattice as it is at 0 K, whether or not that survives to this temperature.", "The force constants were fitted to the forces in 70 randomly displaced supercells, with Born charges found by perturbation theory with r²SCAN.", "The strongest bonds set the cubic forces' share, which says little of a loosely held atom.", "The carriers' medians are weighted by the heat that each mode carries, and that of the free path needn't be the product of the other two. These medians follow whichever modes still carry the heat, so more scattering can raise them.", "Branches are counted from the lowest at each wavevector.", "The phonons' mesh has 175 wavevectors, and a listed mode's share of the heat is that of all its equivalent wavevectors together. The modes nearest Γ also stand for the longer waves that the mesh misses, so their shares, and those of the lowest frequencies, depend on the mesh.", "Tunnelling between branches is in the conductivity, and is left out of the shares of the heat and of the medians.", "Wavevectors q are in the reciprocal axes of the conventional cell.", "The remaining notes are on the crystal's structure and ground state.", "In our tests on thirteen oxides of pentavalent V, the gap in r²SCAN was from 13% narrower than the measured one to 30% wider, and more often wider."], "values": {"conductivity_W_per_m_K": 1.7, "conductivity_by_axis_W_per_m_K": {"a": 1.3, "b": 1.8, "c": 2.0}, "isotopically_pure_conductivity_W_per_m_K": 1.7, "conductivity_in_100_nm_grains_W_per_m_K": 1.4, "conductivity_by_axis_within_one_100_nm_grain_W_per_m_K": {"a": 1.0, "b": 1.5, "c": 1.6}, "frequency_below_which_heat_is_carried_in_100_nm_grains_cm-1": {"50%": 51, "90%": 211}, "percent_of_heat_by_the_lowest_three_branches_in_100_nm_grains": 60, "lattice_thermal_diffusivity_mm2_per_s": 0.84, "isochoric_heat_capacity_MJ_per_m3_K": 2.07, "heat_carriers": {"median_free_path_nm": 19, "median_speed_km_per_s": 2.4, "median_lifetime_ps": 7.3, "percent_of_heat_capacity_that_carries_half_the_heat": 0.64}, "frequency_below_which_heat_is_carried_cm-1": {"50%": 44, "90%": 172}, "percent_of_heat_by_frequency_cm-1": {"0 to 50": 58, "50 to 100": 25, "100 to 150": 6, "150 to 200": 3, "200 to 250": 2, "250 to 300": 2, "over 300": 4}, "percent_of_heat_by_branch": {"1": 28, "2": 22, "3": 19, "4": 5, "5": 2, "6": 1, "7 to 108": 24}, "modes_that_carry_the_most_heat": [{"branch": 3, "at": "q = (1/7, 0, 0)", "equivalent_wavevectors": 2, "frequency_cm-1": 36, "speed_km_per_s": 4.1, "lifetime_ps": 21, "percent_of_heat": 4.9}, {"branch": 3, "at": "q = (0, 0, 1/5)", "equivalent_wavevectors": 2, "frequency_cm-1": 42, "speed_km_per_s": 5.2, "lifetime_ps": 14, "percent_of_heat": 4.6}, {"branch": 3, "at": "q = (0, 1/5, 0)", "equivalent_wavevectors": 2, "frequency_cm-1": 38, "speed_km_per_s": 5.0, "lifetime_ps": 10, "percent_of_heat": 2.6}, {"branch": 1, "at": "q = (0, 1/5, 0)", "equivalent_wavevectors": 2, "frequency_cm-1": 17, "speed_km_per_s": 2.7, "lifetime_ps": 34, "percent_of_heat": 2.6}, {"branch": 2, "at": "q = (1/7, 1/5, 0)", "equivalent_wavevectors": 4, "frequency_cm-1": 32, "speed_km_per_s": 2.9, "lifetime_ps": 14, "percent_of_heat": 2.5}, {"branch": 1, "at": "q = (0, 0, 1/5)", "equivalent_wavevectors": 2, "frequency_cm-1": 24, "speed_km_per_s": 3.1, "lifetime_ps": 20, "percent_of_heat": 2.4}, {"branch": 2, "at": "q = (0, 1/5, 1/5)", "equivalent_wavevectors": 4, "frequency_cm-1": 32, "speed_km_per_s": 3.0, "lifetime_ps": 11, "percent_of_heat": 2.0}, {"branch": 1, "at": "q = (1/7, 1/5, 0)", "equivalent_wavevectors": 4, "frequency_cm-1": 28, "speed_km_per_s": 2.7, "lifetime_ps": 13, "percent_of_heat": 2.0}], "heat_capacity_weighted_anharmonic_linewidth_percent_of_frequency": 2.5, "cubic_forces_at_classical_thermal_displacements_percent_of_harmonic": 14, "four_phonon_percent_of_heat_carrying_phonons_scattering": 14, "tunnelling_percent_of_conductivity": 17}, "structure": {"cell": {"a": 5.704, "b": 10.027, "c": 8.69, "beta": 91.11}, "sites": [["Ba", "4e", 0.1497, 0.1903, 0.0865], ["V", "4e", 0.3442, 0.5875, 0.0849], ["P", "4e", 0.3474, 0.6163, 0.7201], ["O", "4e", 0.0975, 0.6296, 0.1601], ["O", "4e", 0.1289, 0.5859, 0.6255], ["O", "4e", 0.2845, 0.6689, 0.884], ["O", "4e", 0.311, 0.0675, 0.516], ["O", "4e", 0.4862, 0.0181, 0.2339], ["O", "4e", 0.4936, 0.2238, 0.8515]], "relaxed_in": "r²SCAN", "starting_structure": "a measured one from the Crystallography Open Database"}, "ground_state": {"method": "r²SCAN", "program": "dft", "energy_above_hull_meV_per_atom": 0, "magnetic_order": "none"}, "notes_on_the_results": {"notes": ["The conductivity would be 16% higher without four-phonon scattering, and unchanged in the relaxation-time approximation.", "Our own correction for the longest sound waves, which phono3py's mesh samples poorly, gives 15% of the conductivity.", "The grains' walls are taken to scatter every phonon. The conductivity in grains includes 0.30 W/(m K) of tunnelling, which was calculated again with the walls' scattering added to the modes' widths. The values by axis within one grain include tunnelling.", "Tunnelling isn't calculated again for the mean values without four-phonon scattering and with one isotope of each element, but is held at 0.30 W/(m K).", "By the fitted force constants, the lowest optical mode at Γ is 52 cm⁻¹, with 66% of its kinetic energy on Ba and 22% on O; and the lowest mode of the waves that double the cell, at q = (0, 1/2, 0), is 42 cm⁻¹, with 57% of its kinetic energy on Ba, 24% on O and 11% on V. A mode can be low because its atoms are heavy, so these shares needn't show which atom is held most loosely.", "A separate calculation of its harmonic spectrum, by frozen waves, found no imaginary mode at its own wavevectors."]}, "run_times": {"this_property": ["Drawing of randomly displaced supercells: 5 s on 4 vCPUs (AMD EPYC).", "r²SCAN single point, 74 runs: from 13 s (108 atoms, 3 k-points) to 42 s (180 atoms, 4 k-points) on 16 vCPUs, summing to 30 min.", "r²SCAN DFPT permittivity and Born charges with their ground state (36 atoms, 36 k-points, further k-points of its own for the field's response): 35 s on 16 vCPUs (AMD EPYC).", "phono3py and FourPhonon, phonon Boltzmann transport with three-phonon scattering and randomly sampled four-phonon processes, after a fit of force constants to given forces (36 atoms, 175 three-phonon q-points): 16 min on 16 vCPUs (AMD EPYC).", "Together these used 13 vCPU-hours."]}}